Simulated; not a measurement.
{"formula": "C14H24LiP", "space_group": "P-1", "property": "effective masses", "method": {"name": "r²SCAN+rVV10 without spin–orbit coupling or phonons, as the bare bands' conductivity masses, averaged over each edge's carriers at 300 K", "program": "The DFT code and BoltzTraP2 26.3.1"}, "notes": ["A carrier's mass is the harmonic mean over directions.", "The distance to the next band is the least at one k-point, among the states within 0.1 eV of the edge.", "A density-of-states mass gives the effective density of states at 300 K, and can lie under the conductivity mass where a band isn't parabolic.", "Values are capped at 50 mₑ. A heavier mass is only rough, and the interpolation's noise can make it far too light.", "Coordinates of k are in the reciprocal axes of the conventional cell.", "The remaining notes are on the crystal's structure and ground state.", "In a crystal of molecules, the gap in r²SCAN+rVV10 was typically 35 to 45% narrower than by G₀W₀ in our tests."], "caution": "Some of these results are doubtful; see the notes after them.", "values": {"electron_mass_mₑ": 1.4, "electron_masses_by_direction_mₑ": {"at 5° from the normal to the bc plane": 1.1, "at 12° from [011]": 1.2, "at 5° from [01−1]": 2.2}, "electron_density_of_states_mass_mₑ": 1.3, "effective_density_of_conduction_states_at_300_K_per_cm3": 3.7e+19, "conduction_bottom_at": "Γ", "distance_to_the_next_conduction_band_eV": 0.23, "hole_mass_mₑ": 17, "hole_masses_by_direction_mₑ": {"at 27° from the normal to the bc plane": 8.5, "at 20° from c": 24, "normal to the ac plane": "over 50"}, "hole_density_of_states_mass_mₑ": 9.2, "effective_density_of_valence_states_at_300_K_per_cm3": 7e+20, "valence_top_at": "zone-boundary point k = (0, 0, 0.5)", "distance_to_the_next_valence_band_eV": 0.0}, "structure": {"cell": {"a": 7.936, "b": 8.908, "c": 10.382, "alpha": 88.45, "beta": 76.86, "gamma": 70.97}, "sites": [["Li", "2i", 0.1152, 0.3853, 0.1316], ["C", "2i", 0.037, 0.3303, 0.3437], ["C", "2i", 0.0234, 0.7596, 0.7352], ["C", "2i", 0.0392, 0.202, 0.8651], ["C", "2i", 0.0545, 0.5077, 0.6683], ["C", "2i", 0.1519, 0.653, 0.7961], ["C", "2i", 0.171, 0.4951, 0.7569], ["C", "2i", 0.2454, 0.1485, 0.8032], ["C", "2i", 0.2801, 0.0744, 0.6644], ["C", "2i", 0.3053, 0.8669, 0.3024], ["C", "2i", 0.3386, 0.3577, 0.9678], ["C", "2i", 0.3418, 0.0212, 0.8892], ["C", "2i", 0.3828, 0.5738, 0.2898], ["C", "2i", 0.4501, 0.7097, 0.319], ["C", "2i", 0.4743, 0.6992, 0.4613], ["P", "2i", 0.3269, 0.3232, 0.8068], ["H", "2i", 0.0022, 0.9039, 0.1152], ["H", "2i", 0.0225, 0.1123, 0.2527], ["H", "2i", 0.0045, 0.2692, 0.959], ["H", "2i", 0.0405, 0.7258, 0.2006], ["H", "2i", 0.0371, 0.4105, 0.619], ["H", "2i", 0.1389, 0.2833, 0.4012], ["H", "2i", 0.1729, 0.8698, 0.3652], ["H", "2i", 0.2179, 0.1599, 0.5974], ["H", "2i", 0.2243, 0.6842, 0.8619], ["H", "2i", 0.2203, 0.979, 0.6721], ["H", "2i", 0.2589, 0.5815, 0.3653], ["H", "2i", 0.2924, 0.9202, 0.8876], ["H", "2i", 0.2902, 0.8788, 0.2002], ["H", "2i", 0.3095, 0.0661, 0.9917], ["H", "2i", 0.3344, 0.9706, 0.3324], ["H", "2i", 0.3621, 0.4716, 0.9731], ["H", "2i", 0.3504, 0.5819, 0.1926], ["H", "2i", 0.3462, 0.6983, 0.5282], ["H", "2i", 0.4257, 0.0215, 0.6199], ["H", "2i", 0.4177, 0.4095, 0.5273], ["H", "2i", 0.4539, 0.2646, 0.9935], ["H", "2i", 0.4903, 0.9772, 0.853], ["H", "2i", 0.4836, 0.4573, 0.294], ["H", "2i", 0.4928, 0.2006, 0.5067]], "relaxed_in": "r²SCAN+rVV10", "starting_structure": "a measured one from the Crystallography Open Database"}, "ground_state": {"method": "r²SCAN+rVV10", "program": "dft", "energy_above_hull_meV_per_atom": 101, "magnetic_order": "none"}, "notes_on_the_results": {"notes": ["Holes, whose edge lies at the zone-boundary point k = (0, 0, 0.5): 8.47 mₑ at 27° from the normal to the bc plane, 24.2 at 20° from c and 62 normal to the ac plane, with a harmonic mean of 17.1. Their density-of-states mass, with all bands and valleys, is 9.24 mₑ. At the edge's own wavevector, the next band lies 0.17 eV lower. Among the states within 0.1 eV of the edge, that vertical distance falls to zero."], "on_the_method": {"known_error": "We have no test on crystals of molecules or on bands as narrow as its holes', whose masses depend strongly on the functional, and whose real carriers often hop as small polarons."}}, "run_times": {"this_property": ["r²SCAN+rVV10 single point with band energies, 5 runs (80 atoms, 18 k-points): from 10 s (bands at 42 k-points) to 93 s (bands at 320 k-points) on 16 vCPUs, summing to 3.3 min.", "BoltzTraP2, band interpolation and Boltzmann transport (80 atoms, 9 bands, 525 irreducible k-points): 5 s on 4 vCPUs (AMD EPYC).", "Together these used 53 vCPU-minutes."]}}